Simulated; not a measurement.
{"formula": "Yb2Pd(BO3)2", "space_group": "P-1", "property": "a calculation that gave no result", "of": {"calculation": "the analysis of the shells"}, "method": {"name": "the analysis of the shells, for the crystal as relaxed in r²SCAN", "program": "dft"}, "notes": ["The remaining notes are on the crystal's structure and ground state.", "r²SCAN binds trivalent Yb too weakly, by about 0.6 eV for each Yb atom beyond its usual error, and divalent YbCl₂ by 0.4, in our tests against measurement. It also puts Yb's filled 4f levels too high, which narrows the gap of a compound of divalent Yb or closes it.", "r²SCAN can give a metal moments that are too large, or that the real one lacks, and can choose the wrong order."], "caution": "The crystal's structure or ground state is in some doubt; see the notes after the results.", "structure": {"cell": {"a": 4.658, "b": 5.717, "c": 5.943, "alpha": 62.99, "beta": 71.42, "gamma": 67.31}, "sites": [["Yb", "2i", 0.2153, 0.3246, 0.2857], ["Pd", "1a", 0, 0, 0], ["B", "2i", 0.4857, 0.7195, 0.263], ["O", "2i", 0.1766, 0.704, 0.3548], ["O", "2i", 0.3091, 0.4633, 0.8481], ["O", "2i", 0.4335, 0.0924, 0.705]], "relaxed_in": "r²SCAN", "starting_structure": "a calculated one from the Alexandria database"}, "ground_state": {"method": "r²SCAN", "program": "dft", "energy_above_hull_meV_per_atom": 226, "magnetic_order": "antiferromagnetic", "kind_of_order_is_decided_in_this_method": false}, "notes_on_the_results": {"notes": ["The DFT code has no result, since this run didn't finish.", "The remaining notes are on the crystal's structure and ground state.", "The magnetic order is undecided, since the lowest states are too close to rank with confidence.", "The ground state's Fermi level lies less than 0.1 eV above a gap of about 0.5 eV, with 2 electrons between them for every 22 atoms, and less than 0.1 eV below a gap of about 0.5 eV, with 2 holes between them for every 22 atoms.", "With an open 4f shell on Yb, the crystal may really have a gap: in our tests r²SCAN left none in NaYbS₂, to which HSE06 gave 2.2 eV."]}, "run_times": {"this_calculation": ["r²SCAN single point with density of states, with its SCF unconverged, 3 runs (22 atoms, 1,352-point k-mesh for the density of states, spin-polarised): from 5.2 min (245 k-points) to 20 min (847 k-points) on 16 vCPUs (AMD EPYC), summing to 37 min.", "r²SCAN single point with density of states (22 atoms, 245 k-points, 1,352-point k-mesh for the density of states, spin-polarised): 34 min on 32 vCPUs (Intel Xeon).", "r²SCAN single point with density of states, out of memory (22 atoms, 847 k-points, 1,352-point k-mesh for the density of states, spin-polarised): 3 s on 32 vCPUs (AMD EPYC).", "Together these used 28 vCPU-hours."]}}